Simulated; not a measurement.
{"formula": "CaZnO2", "space_group": "Pnma", "property": "relaxed structure and formation energy", "method": {"name": "r²SCAN", "program": "dft", "known_error": "On oxides and halides in our tests, it missed measured formation enthalpies by 0.07 eV per atom and volumes by 1% on average. Its competing phases and elements may have used one too. Put on one zero, their energies agreed within 0.13 meV per atom in nine of ten, but about one magnetic run in fifty ended in another state."}, "notes": ["A learned potential took the relaxation's first steps, and DFT finished it. No distortion of lower symmetry was looked for, except any that an order of spins or orbitals brings, so the crystal may be unstable against one.", "The hull is built from a list of measured and predicted phases of these elements, in the same method. Most of those were relaxed by a learned potential and then loosely by DFT, which in a few left the potential's cell as it was.", "A label such as O1 counts that element's sites, in the structure's order.", "The formation energy is relative to fcc Ca, hcp Zn and O₂ molecules.", "The gap in r²SCAN is typically 20 to 30% too narrow, by our tests."], "structure": {"cell": {"a": 5.58, "b": 3.183, "c": 10.709}, "sites": [["Ca", "4c", 0.1255, 0.25, 0.1417], ["Zn", "4c", 0.3705, 0.25, 0.8887], ["O", "4c", 0.1081, 0.25, 0.7446], ["O", "4c", 0.2471, 0.25, 0.4803]], "relaxed_in": "r²SCAN", "before_relaxation": {"source": "a calculated one from the Alexandria database", "space_group": "Pnma", "cell": {"a": 5.661, "b": 3.223, "c": 10.866}, "sites": [["Ca", "4c", 0.1255, 0.25, 0.1424], ["Zn", "4c", 0.3694, 0.25, 0.8894], ["O", "4c", 0.1063, 0.25, 0.744], ["O", "4c", 0.2504, 0.25, 0.4806]]}}, "values": {"formation_energy_eV_per_atom": -2.393, "energy_above_hull_meV_per_atom": 34, "cohesive_energy_eV_per_atom": 4.7, "band_gap_eV": 2.69, "gap_is_direct": false, "least_direct_gap_eV": 2.73, "density_g_per_cm3": 4.8, "volume_Å3_per_atom": 11.89, "magnetic_order": "none", "dimensions_of_bonding": 3, "is_polar": false, "nearest_neighbours_Å": {"Zn–O": 1.95, "Ca–O": 2.39}, "neighbours": {"Ca": "7 O at 2.39 to 2.48 Å", "Zn": "5 O (4 at 1.95 to 2.13 and 1 at 2.53 Å) [distorted ZnO₅ trigonal bipyramid]", "O1": "2 Zn at 1.95 and 2.13 Å (179° apart) and 4 Ca (2 at 2.39 and 2 at 2.44 Å)", "O2": "3 Zn (2 at 1.98 and 1 at 2.53 Å, the nearest two 107° apart) and 3 Ca (2 at 2.45 and 1 at 2.48 Å)"}, "shortest_distances_of_other_pairs_Å": {"Ca–Zn": 3.03, "Ca–Ca": 3.18, "Zn–Zn": 3.18}, "lowest_mixture_of_other_formulas": [{"formula": "CaO", "space_group": "Fm-3m", "share_of_atoms": 0.5, "formation_energy_eV_per_atom": -3.219, "structure_is_from": "the Materials Project"}, {"formula": "ZnO", "space_group": "P6_3mc", "share_of_atoms": 0.5, "formation_energy_eV_per_atom": -1.636, "structure_is_from": "the Materials Project"}], "energy_above_that_mixture_meV_per_atom": 34}, "notes_on_the_results": {"notes": ["Through its 7 O, Ca shares faces with 2 Ca, edges with 4 Ca and 7 Zn, and corners with 4 Ca and 3 Zn. Through its 5 O, Zn shares edges with 7 Ca and 2 Zn, and corners with 3 Ca and 4 Zn (Zn–O–Zn 107 to 179°).", "Learned potentials relaxed some other structures of this formula and put them higher, and DFT didn't calculate them. The nearest are in space groups P3_121, P4/mmm and R-3m, and are estimated to lie about 60, 135 and 140 meV per atom higher.", "The relaxed crystal is itself among the listed phases, one built by analogy with a form of SrZnO₂.", "No moments survive from a start with parallel spins.", "The band gap is indirect, from a point near k = (0, 0.29, 0) to Γ. The least direct gap lies at Γ. Here k is in the reciprocal axes of the conventional cell."]}, "run_times": {"relaxation_and_ground_state": ["The learned potential PET-MAD, first guess at the structure, which DFT may not use (16 atoms): 11 s on 4 vCPUs (Intel Xeon).", "r²SCAN single point, 2 runs (16 atoms): 14 s (60 k-points, spin-polarised) and 14 s (216 k-points) on 4 vCPUs (Intel Xeon).", "r²SCAN relaxation (16 atoms, 60 k-points, 5 steps): 12 s on 4 vCPUs (Intel Xeon 6975P-C).", "r²SCAN single point with band energies (16 atoms, 60 k-points, bands at 85 k-points): 6 s on 16 vCPUs (AMD EPYC).", "r²SCAN single point with band energies (16 atoms, 60 k-points, bands at 11 k-points): 8 s on 4 vCPUs (AMD EPYC).", "Together these used 5.5 vCPU-minutes."]}}